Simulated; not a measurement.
{"formula": "TiVC", "space_group": "I-42d", "property": "Bader charges", "method": {"name": "r²SCAN, with Bader's analysis of the density", "program": "our DFT code", "known_error": "In our tests on over 100 crystals, our DFT code's and VASP's mean charges of an element differed by 0.01 e in the median, and by about 0.3 e at most, in perchlorates, where our DFT code's match a calculation with all the electrons."}, "notes": ["A Bader charge is not an oxidation state: in a salt it's usually smaller, and in an alloy it also counts how the atoms share the space.", "Our own script averages the atoms' charges, and gives any maximum of the density on a bond between two like atoms of a non-metal or metalloid to those atoms.", "Electrons between the atoms, as in an electride, count as an atom's unless the density has a maximum there."], "values": {"mean_charges_e": {"Ti": 1.26, "V": 0.95, "C": -2.21}, "mean_basin_volumes_Å3": {"Ti": 10.9, "V": 11.9, "C": 13.1}}, "structure": {"cell": {"a": 6.899, "c": 6.049}, "sites": [["Ti", "8d", 0.0417, 0.25, 0.125], ["V", "8d", 0.4463, 0.25, 0.125], ["C", "8d", 0.7381, 0.25, 0.125]], "relaxed_in": "r²SCAN", "starting_structure": "a calculated one from the Alexandria database"}, "ground_state": {"method": "r²SCAN", "program": "our DFT code", "energy_above_hull_meV_per_atom": 69, "magnetic_order": "none"}, "run_times": {"this_property": ["Our DFT code, r²SCAN single point with Bader charges (12 atoms, 9×9×9 k-mesh): 40 s on 4 vCPUs (AMD EPYC)."]}}